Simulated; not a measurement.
{"material": "amorphous SiO₂/largely crystalline HfO₂ with an oxide layer of Cs", "family": "dipole layers between amorphous silica and largely crystalline hafnia", "design": {"dopant": "Cs", "codopant": null, "share": 50}, "added_cations_1e14_per_cm2": {"Cs": 7.26}, "method": "Learned potentials made this structure. NEP89 quenched the two films, and PET-MAD relaxed them, and then, with every mass set to 25 u, melted the middle of the stack at 5000 K, held it at 3200 K for 4.5 ps, cooled it to 1400 K in 9 ps and then to 100 K, and relaxed it. r²SCAN at 500 eV (PAW, Γ point, dipole correction) then relaxed it for up to 12 steps, towards 0.12 eV/Å. Atoms tagged 0 stayed where the potentials put them, and those tagged 2 moved as one body. The undoped stacks' and crystalline oxides' values were calculated beforehand in the DFT code, with the same PAW files. A threshold shift is the vacuum step of a blank, which is the same stack with a layer of HfO₂, less this stack's.", "check_against_measurements": "This method missed its check: for six elements, differences between mean shifts were 0.32 V off, where 0.25 was allowed and predicting no change gives 0.44. That supports a large change's direction, and not its size. The other quantities are unchecked. No measured shift was compared for Cs.", "limits": "There is no silicon channel, gate metal or fixed charge, and the layer was put at the interface by hand. The potentials have no explicit long-range electrostatics. PET-MAD's energies favour large dipoles more than r²SCAN's do, so it probably exaggerates differences between layers. The slab's free faces can set its gap. The melt's height is fixed by an assumed volume for each oxide, which the added thickness mostly repeats.", "note": "This is one small glass. Its step scatters from glass to glass by 0.6 to 1.2 V, depending on the layer, so only the mean of many is a prediction. A state's shares are as the DFT code divides it among the atoms, and another division would give other shares.", "zero_of_the_shifts": "The blank only adds HfO₂ to HfO₂, which should shift nothing, yet its vacuum step lies 0.26 ± 0.05 V from that of the stack with no layer, for an unknown cause. So the zero of these shifts is unsure by about that much, and those from the blank were mostly more negative than the measured ones.", "threshold_shift_of_all_cells_V": {"mean": -2.41, "standard_error": 0.131, "cells": 118, "mean_from_the_stack_with_no_layer": -2.133}, "r2SCAN": {"vacuum_step_hafnia_less_silica_eV": -1.87, "slab_gap_eV": 3.483, "highest_filled_state_shares": {"Si": 0.04, "O": 0.93, "Hf": 0.0, "Cs": 0.02}, "lowest_empty_state_shares": {"Si": 0.0, "O": 0.39, "Hf": 0.6, "Cs": 0.01}, "threshold_shift_V": 0.478, "largest_force_left_eV_per_angstrom": 0.098, "dopants": {"Cs": {"effective_coordination_number": 5.45, "oxygen_bond_angstrom": 3.067, "share_of_its_oxygens_on_Si": 0.55, "share_of_its_oxygens_on_Hf": 0.55}}, "Si_O_Si_bridges": 44, "oxygens_on_one_Si": 8, "O_O_bonds": 0}, "structure_from_the_learned_potentials": {"cell_angstrom": [10.5, 10.5, 30.0], "elements": "Si O O O O O O O O O Si Si O Si O O O O O Si O O Si Si Si O O Si O O O O O Si Si Si Si O O O Si O Si O O Si O Si O O O O O O O Si Si O O Si O Si Si O O Si O O O O O Si Hf Hf O Hf Hf O O O Hf O Hf O O O O O O O O O O O Hf Hf O O O O O O O O O O O Hf O O O Hf O Hf Hf O Hf O O Hf O Hf Hf O O Hf O O Hf O O Hf Hf O Hf O O O Hf O Hf O O Hf Cs Cs Cs O Cs O Cs Cs Cs O Cs O", "tags": "010010000000111110100001100110100011110101010110101010110010011000011110111212122212222222211122112221121221121212111212122211122111212111121221111111111111", "positions_angstrom": [[1.001, 0.464, 5.999], [0.917, 9.045, 9.517], [0.733, 9.462, 5.373], [10.414, 1.648, 5.658], [4.568, 9.33, 9.347], [9.079, 9.995, 8.337], [3.467, 5.588, 7.212], [7.79, 6.24, 5.011], [2.524, 7.428, 5.386], [0.857, 7.606, 7.324], [3.625, 1.691, 6.463], [9.263, 5.832, 5.594], [0.236, 3.318, 10.066], [4.637, 8.033, 10.276], [4.005, 1.076, 12.918], [5.438, 8.282, 11.66], [7.595, 6.927, 11.063], [1.061, 4.887, 7.561], [3.093, 7.638, 10.527], [0.24, 6.236, 7.954], [2.949, 3.075, 6.95], [9.174, 3.035, 7.691], [0.988, 7.881, 5.722], [7.95, 5.356, 11.109], [1.732, 3.629, 10.575], [4.939, 6.402, 5.063], [7.831, 2.153, 5.633], [9.716, 2.143, 10.625], [0.259, 6.357, 9.537], [4.55, 7.909, 7.143], [9.588, 2.096, 12.191], [6.599, 3.22, 7.691], [0.977, 0.293, 7.605], [2.572, 4.368, 7.824], [2.099, 7.237, 15.928], [0.094, 10.277, 8.857], [0.444, 6.147, 11.124], [7.46, 9.304, 10.263], [10.41, 6.859, 5.002], [7.655, 8.967, 12.942], [3.802, 6.824, 6.178], [8.241, 2.285, 9.859], [9.294, 2.764, 6.067], [7.907, 4.773, 9.536], [5.089, 1.95, 5.795], [7.13, 8.369, 11.589], [2.763, 4.04, 9.385], [7.906, 3.385, 8.668], [2.343, 2.35, 11.344], [3.947, 0.714, 7.696], [9.555, 5.531, 11.647], [9.305, 6.053, 7.218], [10.447, 0.79, 10.083], [6.349, 5.993, 7.173], [3.568, 6.863, 16.647], [3.318, 1.013, 11.516], [7.565, 9.588, 8.667], [6.233, 4.165, 5.236], [0.89, 7.642, 11.694], [6.339, 5.727, 5.566], [6.504, 0.295, 8.441], [4.91, 0.33, 8.923], [1.845, 8.661, 10.771], [2.498, 0.951, 5.551], [7.126, 8.416, 7.648], [6.422, 2.822, 6.104], [9.533, 4.225, 5.342], [7.157, 4.516, 12.175], [5.472, 6.972, 9.39], [1.594, 5.01, 11.485], [4.432, 1.158, 10.256], [5.906, 7.376, 7.878], [1.783, 3.008, 20.756], [8.845, 3.21, 20.788], [5.388, 4.076, 19.085], [8.783, 7.013, 24.57], [5.258, 8.124, 20.831], [1.779, 8.268, 22.985], [3.64, 9.304, 21.353], [1.782, 0.293, 23.18], [3.532, 9.68, 23.469], [5.282, 8.268, 22.987], [7.442, 5.79, 19.473], [0.035, 5.864, 24.993], [3.532, 3.057, 24.94], [8.782, 5.541, 23.184], [0.032, 8.303, 24.942], [5.28, 3.017, 22.984], [7.028, 3.056, 24.94], [7.031, 8.306, 24.945], [3.533, 0.616, 24.994], [6.883, 9.612, 21.295], [3.526, 3.982, 21.358], [1.128, 7.731, 17.184], [3.532, 4.428, 23.469], [0.032, 9.678, 23.472], [0.145, 4.177, 21.318], [6.081, 1.423, 17.807], [0.032, 3.055, 24.938], [7.031, 0.616, 24.998], [1.782, 3.018, 22.984], [10.194, 2.05, 19.889], [2.583, 3.22, 18.948], [3.533, 5.866, 24.996], [4.508, 6.697, 19.649], [8.781, 8.268, 22.987], [5.284, 0.292, 23.18], [1.802, 9.701, 17.104], [3.266, 0.615, 17.676], [5.281, 5.542, 23.18], [0.159, 0.154, 17.453], [7.031, 9.678, 23.474], [1.784, 9.413, 19.113], [1.783, 7.013, 24.567], [5.406, 3.244, 20.895], [10.306, 9.483, 21.208], [6.677, 0.458, 19.405], [8.781, 0.292, 23.185], [1.878, 1.031, 20.574], [5.282, 1.763, 24.567], [7.185, 1.964, 20.618], [8.782, 1.764, 24.569], [5.281, 7.013, 24.57], [7.03, 5.867, 24.994], [4.662, 1.558, 20.027], [3.385, 10.458, 19.761], [6.984, 7.083, 20.988], [0.032, 0.616, 24.994], [1.783, 1.765, 24.567], [8.942, 7.131, 19.42], [8.537, 10.033, 19.29], [0.098, 0.151, 19.546], [7.03, 4.429, 23.469], [4.259, 4.025, 16.751], [0.033, 4.429, 23.468], [5.241, 9.476, 19.268], [7.067, 4.43, 21.293], [6.586, 6.22, 17.713], [8.553, 8.51, 20.818], [1.785, 5.543, 23.177], [4.689, 5.73, 17.839], [3.528, 8.307, 24.939], [8.781, 3.017, 22.985], [4.313, 2.501, 17.969], [4.03, 4.757, 13.462], [5.051, 9.49, 14.523], [8.655, 8.296, 16.668], [1.514, 6.075, 15.047], [1.522, 6.841, 20.399], [2.325, 8.808, 15.337], [9.434, 4.157, 14.052], [0.522, 4.425, 17.369], [6.731, 1.636, 12.287], [8.674, 4.306, 19.176], [10.341, 10.048, 13.308], [2.42, 10.069, 11.389]]}, "structure_after_r2SCAN": {"cell_angstrom": [10.5, 10.5, 30.0], "elements": "Si O O O O O O O O O Si Si O Si O O O O O Si O O Si Si Si O O Si O O O O O Si Si Si Si O O O Si O Si O O Si O Si O O O O O O O Si Si O O Si O Si Si O O Si O O O O O Si Hf Hf O Hf Hf O O O Hf O Hf O O O O O O O O O O O Hf Hf O O O O O O O O O O O Hf O O O Hf O Hf Hf O Hf O O Hf O Hf Hf O O Hf O O Hf O O Hf Hf O Hf O O O Hf O Hf O O Hf Cs Cs Cs O Cs O Cs Cs Cs O Cs O", "tags": "010010000000111110100001100110100011110101010110101010110010011000011110111212122212222222211122112221121221121212111212122211122111212111121221111111111111", "positions_angstrom": [[1.001, 0.464, 5.999], [0.906, 9.032, 9.512], [0.733, 9.462, 5.373], [10.414, 1.648, 5.658], [4.57, 9.323, 9.335], [9.079, 9.995, 8.337], [3.467, 5.588, 7.212], [7.79, 6.24, 5.011], [2.524, 7.428, 5.386], [0.857, 7.606, 7.324], [3.625, 1.691, 6.463], [9.263, 5.832, 5.594], [0.215, 3.308, 10.07], [4.628, 8.024, 10.258], [3.947, 1.053, 12.933], [5.436, 8.286, 11.636], [7.569, 6.891, 11.065], [1.061, 4.887, 7.561], [3.082, 7.634, 10.504], [0.24, 6.236, 7.954], [2.949, 3.075, 6.95], [9.174, 3.035, 7.691], [0.988, 7.881, 5.722], [7.959, 5.33, 11.102], [1.715, 3.618, 10.564], [4.939, 6.402, 5.063], [7.831, 2.153, 5.633], [9.7, 2.124, 10.612], [0.241, 6.356, 9.54], [4.55, 7.909, 7.143], [9.566, 2.047, 12.178], [6.599, 3.22, 7.691], [0.977, 0.293, 7.605], [2.572, 4.368, 7.824], [2.039, 6.665, 15.745], [0.093, 10.268, 8.851], [0.438, 6.135, 11.125], [7.472, 9.281, 10.263], [10.41, 6.859, 5.002], [7.646, 8.913, 12.948], [3.802, 6.824, 6.178], [8.229, 2.273, 9.853], [9.294, 2.764, 6.067], [7.931, 4.772, 9.529], [5.089, 1.95, 5.795], [7.124, 8.339, 11.578], [2.755, 4.015, 9.38], [7.906, 3.385, 8.668], [2.326, 2.334, 11.338], [3.947, 0.714, 7.696], [9.552, 5.53, 11.665], [9.305, 6.053, 7.218], [10.449, 0.783, 10.076], [6.349, 5.993, 7.173], [3.504, 6.24, 16.43], [3.292, 0.99, 11.51], [7.565, 9.588, 8.667], [6.233, 4.165, 5.236], [0.88, 7.633, 11.694], [6.339, 5.727, 5.566], [6.504, 0.295, 8.441], [4.909, 0.324, 8.921], [1.831, 8.644, 10.764], [2.498, 0.951, 5.551], [7.126, 8.416, 7.648], [6.422, 2.822, 6.104], [9.533, 4.225, 5.342], [7.18, 4.453, 12.147], [5.465, 6.96, 9.383], [1.59, 5.0, 11.461], [4.421, 1.135, 10.268], [5.906, 7.376, 7.878], [1.612, 2.358, 20.606], [8.683, 2.557, 20.624], [5.225, 3.465, 18.947], [8.618, 6.334, 24.412], [5.093, 7.483, 20.668], [1.614, 7.588, 22.828], [3.48, 8.658, 21.196], [1.618, -0.387, 23.022], [3.367, 9.0, 23.311], [5.117, 7.588, 22.83], [7.298, 5.132, 19.317], [-0.13, 5.184, 24.836], [3.367, 2.377, 24.783], [8.617, 4.861, 23.026], [-0.133, 7.624, 24.784], [5.116, 2.337, 22.826], [6.863, 2.376, 24.782], [6.867, 7.626, 24.787], [3.368, -0.063, 24.836], [6.717, 8.957, 21.139], [3.362, 3.317, 21.211], [1.081, 7.102, 17.031], [3.368, 3.749, 23.311], [-0.133, 8.999, 23.314], [-0.022, 3.526, 21.162], [5.944, 0.802, 17.661], [-0.132, 2.376, 24.781], [6.866, -0.063, 24.841], [1.618, 2.339, 22.826], [10.017, 1.368, 19.768], [2.426, 2.577, 18.808], [3.368, 5.186, 24.839], [4.33, 6.073, 19.468], [8.616, 7.588, 22.83], [5.119, -0.388, 23.022], [1.68, 9.095, 16.949], [3.124, 0.006, 17.534], [5.116, 4.863, 23.023], [0.02, -0.482, 17.298], [6.867, 8.999, 23.316], [1.647, 8.774, 18.95], [1.619, 6.333, 24.41], [5.251, 2.595, 20.738], [10.15, 8.815, 21.044], [6.521, -0.184, 19.246], [8.616, -0.388, 23.027], [1.721, 0.383, 20.417], [5.118, 1.084, 24.41], [7.023, 1.321, 20.46], [8.617, 1.084, 24.411], [5.117, 6.334, 24.412], [6.866, 5.187, 24.836], [4.52, 0.916, 19.867], [3.233, 9.823, 19.608], [6.815, 6.441, 20.804], [-0.132, -0.064, 24.837], [1.618, 1.086, 24.41], [8.803, 6.466, 19.266], [8.378, 9.373, 19.13], [-0.052, -0.51, 19.387], [6.866, 3.75, 23.311], [4.127, 3.395, 16.598], [-0.132, 3.749, 23.311], [5.085, 8.838, 19.115], [6.916, 3.785, 21.136], [6.463, 5.587, 17.55], [8.392, 7.86, 20.641], [1.62, 4.864, 23.02], [4.571, 5.113, 17.666], [3.363, 7.627, 24.782], [8.616, 2.338, 22.828], [4.17, 1.882, 17.821], [3.908, 4.247, 13.485], [4.941, 9.34, 14.45], [8.57, 7.606, 16.324], [1.416, 5.539, 14.844], [1.368, 6.196, 20.236], [2.25, 8.245, 15.192], [9.283, 4.053, 14.024], [0.438, 3.882, 17.215], [6.715, 1.565, 12.293], [8.523, 3.641, 19.006], [10.299, 10.043, 13.302], [2.398, 10.055, 11.382]]}, "run_times": ["melt and quench of 2 cells with the learned potential PET-MAD, 64 runs (156 atoms): 2,062 to 5,764 s each on 4 vCPUs (AMD EPYC, Intel Xeon).", "r²SCAN relaxation, 125 runs (156 atoms): 145 to 1,074 s each on 16 vCPUs (AMD EPYC, Intel Xeon).", "HSE06 single point, 4 runs (156 atoms): 440 to 993 s each on 16 vCPUs (AMD EPYC, Intel Xeon)."]}